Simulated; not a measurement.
{"formula": "La2Au9Zn3", "space_group": "C222", "property": "orbital make-up of the electronic states", "method": {"name": "r²SCAN, with Löwdin's projections of the states", "program": "our DFT code", "known_error": "In our tests on 61 crystals, our DFT code and VASP agreed within 0.05 eV on a centre and 1 point on a share nine times in ten, but another choice of orbitals often changes a share by 10 to 60% of itself, and typically moves a centre by 0.1 eV, or by 0.3 for an early metal's d and 0.7 for a metal's p."}, "notes": ["Our DFT code projects the states on free atoms' orbitals, made orthogonal by Löwdin's method, and our own script averages over energy, so counts and shares are approximate.", "A shell's centre is the mean energy of the middle 80% of its filled states, over all its element's atoms, and its marks are the means around their 10% and 90% points. Its count includes its share of the bonds, so a formally empty shell has one too.", "In our tests against measurement (in arXiv:1505.05245 and arXiv:2007.11150), r²SCAN put the d states of Zn and Cd 1.6 to 3.2 eV too high.", "Energies are from the Fermi level, and states are counted down to −12 eV, or −17 for La 5d and Zn 3d. A shell may have gaps between its marks, so its centre is a mean and needn't be a level. Weight in a distant band can pull a mark far out, and the centre too.", "Densities of states are of both spins, and are converged to about 5%, except beside narrow peaks and in dips. Those at the Fermi level are averaged over about 0.1 eV, so beside a steep edge they take in its tail.", "The d shell of La is wide enough to take in part of the neighbours' states, so its weight in the filled states and at the Fermi level can be too high.", "The f shell of La is empty in the free atom, so its count is mixed in from other states, and its weight in the filled states and at the Fermi level depends much on the projection.", "These states are calculated without spin–orbit coupling, which would split Au 5d."], "caution": "Some of these results are doubtful; see the notes after them.", "structure": {"cell": {"a": 5.359, "b": 10.039, "c": 10.039}, "sites": [["La", "4k", 0.25, 0.25, 0.2439], ["Au", "2a", 0, 0, 0], ["Au", "4k", 0.25, 0.25, 0.5455], ["Au", "4k", 0.25, 0.25, 0.9394], ["Au", "8l", 0.2476, 0.4476, 0.7405], ["Zn", "2b", 0, 0.5, 0], ["Zn", "2c", 0.5, 0, 0.5], ["Zn", "2d", 0, 0, 0.5]], "relaxed_in": "r²SCAN", "starting_structure": "a guess, made by putting other elements into another crystal's structure, and relaxing or resizing it with learned potentials"}, "values": {"filled_shells": {"La 5d": {"electrons_per_atom": 2.4, "centre_eV": -3.26, "lower_mark_eV": -6.6, "upper_mark_eV": -0.3}, "La 4f": {"electrons_per_atom": 0.2, "centre_eV": -2.84, "lower_mark_eV": -5.9, "upper_mark_eV": -0.3}, "Au 5d": {"electrons_per_atom": 9.7, "centre_eV": -4.75, "lower_mark_eV": -6.2, "upper_mark_eV": -3.1}, "Zn 3d": {"electrons_per_atom": 10.0, "centre_eV": -7.58, "lower_mark_eV": -7.9, "upper_mark_eV": -6.8}}, "states_at_the_fermi_level_per_eV_per_atom": 0.35, "mean_states_per_eV_per_atom_in_ranges_from_the_fermi_level": {"−1.5 to 0 eV": 0.33, "−0.3 to 0 eV": 0.3, "0 to 0.3 eV": 0.41, "0 to 1.5 eV": 0.34}, "shares_at_the_fermi_level_percent": {"La 5d": 34, "Au 5d": 10, "La 4f": 5, "the rest": 51}, "states_at_the_fermi_level_per_eV_per_atom_of_its_element": {"La 5d": 0.81, "La 4f": 0.11, "Au 5d": 0.053, "Zn 3d": 0.004}}, "ground_state": {"method": "r²SCAN", "program": "our DFT code", "energy_above_hull_meV_per_atom": 0, "magnetic_order": "none"}, "notes_on_the_results": {"notes": ["Within 1.5 eV of the Fermi level the density of states, per eV and atom and averaged over about 0.1 eV, is highest (0.41) at +0.15 eV. Within 1.5 eV of the Fermi level it is lowest (0.28) at +0.80 eV.", "The rest of the states lies in shells that aren't named, such as most elements' outer s, or in no orbital, as between the atoms. At the Fermi level it is so large that the named shells are a poor description. Most metals' empty p shells aren't projected on, so their neighbours' counts and shares take in part of that weight."]}, "run_times": {"this_property": ["Our DFT code, r²SCAN single point with density of states (14 atoms, 256 k-points, 1,372-point k-mesh for the density of states): 1.9 min on 16 vCPUs (AMD EPYC)."]}}